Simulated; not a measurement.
{"material": "amorphous Fe₇₂B₂₀W₈", "nominal_atomic_percent": {"B": 20.0, "Fe": 72.0, "W": 8.0}, "how_its_cells_were_made": "The learned potential PET-OMat-S 1.0 cooled 4 melts of about 100 atoms (starting temperature 3500 to 4000 K) at 96 to 110 K/ps, with its pressure corrected to DFT's, to 45% of their starting temperature, and then to 300 K in a few ps. VASP, in r²SCAN at one k-point, with collinear spin from a ferromagnetic start, then relaxed each glass's atoms and volume at 0 K. So fast a quench leaves more disorder than a real glass has, and the composition may really crystallise or unmix.", "cell": "Number 1 of 4. One cell's values scatter about the glass's.", "atoms_in_the_cell": {"B": 20, "Fe": 72, "W": 8}, "structure": {"method": "A learned potential's quench, relaxed in r²SCAN by VASP.", "cubic_cell_side_angstrom": 10.284, "positions_angstrom": {"B": [[7.63, 4.09, 2.01], [0.3, 0.56, 4.11], [7.96, 0.29, 2.67], [5.07, 5.62, 1.39], [5.26, 8.86, 2.69], [4.93, 6.79, 7.23], [6.23, 3.47, 6.02], [6.32, 0.07, 8.77], [2.84, 2.29, 4.89], [2.51, 7.91, 5.85], [9.89, 7.54, 4.64], [1.57, 0.81, 1.1], [9.15, 9.47, 1.8], [7.64, 4.46, 6.37], [7.12, 5.0, 9.56], [2.94, 4.71, 8.37], [10.25, 6.61, 0.48], [8.59, 8.51, 5.66], [7.83, 9.54, 8.96], [1.02, 0.42, 6.99]], "Fe": [[1.77, 0.95, 9.05], [2.01, 9.81, 5.09], [8.79, 1.68, 4.13], [3.43, 9.8, 2.49], [6.85, 5.97, 7.74], [10.04, 1.89, 10.11], [8.44, 5.86, 1.64], [7.31, 9.92, 6.97], [7.82, 4.24, 4.18], [2.69, 6.63, 7.6], [4.38, 3.58, 5.03], [0.92, 1.9, 5.41], [1.87, 7.37, 3.75], [9.4, 0.29, 6.09], [2.94, 1.34, 6.86], [8.8, 6.23, 6.17], [9.86, 7.6, 2.34], [1.05, 6.18, 5.74], [1.06, 9.48, 2.67], [4.08, 2.89, 8.85], [2.08, 5.84, 9.97], [4.22, 0.18, 8.75], [0.63, 7.63, 8.96], [3.41, 6.0, 5.44], [8.76, 4.05, 8.13], [5.92, 6.9, 2.82], [4.07, 2.65, 2.88], [1.54, 2.91, 1.37], [5.5, 9.39, 0.41], [0.15, 2.27, 7.67], [8.61, 8.22, 0.1], [6.61, 6.85, 0.29], [8.86, 6.14, 9.24], [9.95, 5.71, 3.82], [3.8, 7.91, 9.21], [10.23, 4.47, 0.02], [9.22, 9.4, 3.89], [8.05, 1.45, 8.53], [0.31, 9.62, 0.32], [8.57, 8.01, 7.75], [7.27, 8.67, 2.16], [9.94, 1.08, 2.12], [5.81, 4.38, 2.91], [6.54, 7.87, 6.04], [9.86, 10.0, 8.44], [2.26, 3.82, 6.58], [6.3, 2.13, 4.33], [7.92, 7.16, 4.03], [0.61, 5.16, 7.87], [4.61, 4.6, 7.1], [1.78, 3.35, 9.3], [2.21, 9.18, 7.75], [5.73, 0.57, 2.31], [3.43, 4.34, 1.11], [1.96, 1.44, 3.19], [6.15, 8.17, 8.57], [6.44, 3.48, 8.26], [2.75, 9.54, 0.19], [8.01, 0.39, 0.46], [8.0, 2.31, 6.27], [4.39, 9.0, 6.65], [3.79, 5.61, 3.18], [7.32, 2.2, 2.17], [4.26, 7.98, 4.37], [6.89, 9.86, 4.57], [4.03, 7.41, 1.4], [0.39, 8.42, 6.36], [5.82, 3.78, 0.62], [6.01, 1.66, 9.98], [1.16, 5.54, 1.92], [1.74, 7.67, 1.13], [8.1, 3.26, 0.09]], "W": [[3.68, 1.57, 0.7], [5.57, 1.44, 6.93], [4.33, 0.62, 4.65], [1.88, 4.14, 3.96], [4.79, 5.61, 9.37], [9.92, 3.93, 5.63], [5.97, 5.67, 5.19], [9.76, 3.53, 2.59]]}}, "density": {"method": "The volume that VASP's r²SCAN gave after the learned potential's quench.", "known_error": "Against 31 measured amorphous metals it was 3% high on average, and its root-mean-square error in a change was 9%.", "g_per_cm3": 8.72}}